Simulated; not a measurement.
{"formula": "IrPdAl4", "space_group": "C2/m", "property": "Mössbauer parameters", "of": {"nucleus": "193Ir"}, "method": {"name": "r²SCAN", "program": "dft", "known_error": "These runs use's own PAW data, which differ from the ground state's."}, "notes": ["Spin–orbit coupling is left out, which can move the gradients at and beside Ir. In our tests it moved some heavy elements' by next to nothing, and Bi's in Bi₂Se₃ by over half."], "structure": {"cell": {"a": 8.825, "b": 2.956, "c": 7.224, "beta": 114.11}, "sites": [["Ir", "2a", 0, 0, 0], ["Pd", "2c", 0, 0, 0.5], ["Al", "4i", 0.3367, 0, 0.6726], ["Al", "4i", 0.3383, 0, 0.1649]], "relaxed_in": "r²SCAN", "starting_structure": "a calculated one from the Alexandria database"}, "values": {"sites": {"Ir": {"isomer_shift_mm_per_s": -0.36, "quadrupole_splitting_mm_per_s": -1.78, "Vzz_1e21_V_per_m2": -10.7, "asymmetry": 0.72, "Vzz_axis": "towards a neighbouring Al"}}}, "ground_state": {"method": "r²SCAN", "program": "dft", "energy_above_hull_meV_per_atom": 103, "magnetic_order": "none"}, "notes_on_the_results": {"notes": ["The parameters are for atoms at rest. Velocities are for the γ ray of 73 keV. The splitting has the sign of eQVzz, for the ground level's tabulated quadrupole moment Q of +751 mb (Stone, IAEA, INDC(NDS)-0833, 2021).", "By Löwdin's projections in the DFT code, Ir's d orbitals hold 8.16 electrons, and dxy + dx²−y² − (dxz + dyz)/2 − dz² is +0.08, with z along the axis of Vzz. These counts move charge from anions to cations, so they compare only between sites with like neighbours, and to about 0.03 electron. A positive imbalance makes Vzz more positive, but uneven p orbitals, which aren't counted, often outweigh it.", "The isomer shift is against Ir metal, from the density at the nucleus by a straight line that is fitted to the measured shifts of 7 sites. So few sites make the known error itself unsure, and five of them are complex ions, which we calculated in salts of our own choice."]}, "run_times": {"this_property": ["r²SCAN single point with electric field gradients (6 atoms, 4,500 k-points): 38 s on 4 vCPUs (Intel Xeon).", "r²SCAN single point with electric field gradients on a coarser k-mesh as a check (6 atoms, 2,304 k-points): 70 s on 4 vCPUs (Intel Xeon).", "r²SCAN single point (6 atoms, 972 k-points): 29 s on 4 vCPUs (Intel Xeon).", "Together these used 9.1 vCPU-minutes."]}}